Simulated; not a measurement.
{"formula": "FePS", "space_group": "P2_1/c", "property": "point defect", "of": {"defect": "Fe vacancy"}, "method": {"name": "HSE06 supercell at one k-point, with the atoms held where r²SCAN left them after a search in PBEsol, and corrected for its size", "program": "VASP 6.6.1, with our DFT code for the band gap and the permittivities, and pydefect 0.10.1 for the correction", "known_error": "This sort of defect wasn't checked systematically, but donors' levels deeper than 0.1 eV were 0.3 eV from measured ones on average, and anion vacancies' 0.5 eV."}, "notes": ["Charges from +4 to −2 were calculated, in a supercell of 72 atoms whose images lie 10.5 Å apart. There, at one mean-value k-point, away from Γ, VASP relaxed 21 defect structures with PBEsol, and then, with r²SCAN, the best at each charge that the defect held. A relaxation stops, often at its first step in the second functional, once it is predicted to gain under 4 meV more in the first or 8 meV in the second, and that gain is counted. One that runs out of steps may have up to 50 meV left. The size correction (after Kumagai and Oba) uses a static permittivity of 27 to 31 by axis.", "Each charge's spin was chosen at a k-point that splits degenerate levels, and in PBEsol unless another came close there, so a higher one may be the true one.", "HSE06 may make the gap of a non-magnetic compound of Fe far too wide, as it does pyrite's by over 1 eV, so levels may lie nearer one edge or both than is given."], "caution": "Some of these results are doubtful; see the notes after them.", "values": {"host_band_gap_eV": 1.2}, "structure": {"cell": {"a": 5.5, "b": 5.489, "c": 5.544, "beta": 111.11}, "sites": [["Fe", "4e", 0.2235, 0.0008, 0.2075], ["P", "4e", 0.3524, 0.6264, 0.1266], ["S", "4e", 0.1596, 0.1255, 0.8162]], "relaxed_in": "r²SCAN", "starting_structure": "a calculated one from the Materials Project"}, "ground_state": {"method": "r²SCAN", "program": "our DFT code", "energy_above_hull_meV_per_atom": 37, "magnetic_order": "none"}, "notes_on_the_results": {"notes": ["VASP then ran HSE06 on five of the defect's structures and on the perfect cell, with the atoms held. Those are the states that were stable in r²SCAN or might become so, and the hybrid hasn't tested any other charge. The valence-band top is the perfect cell's highest level, moved by r²SCAN's step from its k-point to the true top, and the gap of 1.2 eV is HSE06's by our DFT code.", "A carrier is widely spread in the hybrid. In so small a cell its exchange with itself and the size correction then make its level too deep, so that isn't settled.", "As the Fermi level rises through the gap, the defect's charge seems to go from +3 to +1, then 0. (+3/+1) isn't settled: at a charge of +2, a further electron may well be held like the one before it, but this method can't show by how much. Whatever that state's energy, the charges +3 and +1 cross 0.53 eV above the valence-band top and 0.66 eV below the conduction-band bottom. The charge of +1 may not be stable at all, since the state at a charge of +2 may lie lower. (+1/0) isn't settled, and came out 0.85 eV above the valence-band top and 0.34 eV below the conduction-band bottom. No negative state was found to be stable in the gap.", "Counting from the valence-band top, the study from r²SCAN's energies, in the same gap, has (+3/+2) at 0.38 eV; (+2/+1) at 0.63 eV; (+1/0) at 0.97 eV.", "At a charge of 0, with two unpaired electrons, its 3 nearest S (at first 2.19 Å away) move by under 0.05 Å on average, and its 3 nearest P (at first 2.28 Å away) move about 0.15 Å outwards. At a charge of +1, with one unpaired electron, its 3 nearest S (at first 2.19 Å away) move by under 0.05 Å on average, and its 3 nearest P (at first 2.28 Å away) move about 0.15 Å outwards. At a charge of +3, with one unpaired electron, its 3 nearest S (at first 2.19 Å away) move by under 0.05 Å on average, and its 3 nearest P (at first 2.28 Å away) move about 0.3 Å outwards.", "At a charge of 0, HSE06 leaves a force of 1.9 eV/Å, net of any in the perfect cell, on an atom, so that state might gain up to some tenths of an eV by relaxing. At a charge of 0 a carrier has a wide orbital, which in so small a cell gains up to 0.14 eV too much by exchange with itself, so it may be bound that much less.", "At a charge of +3, +1 and 0 the host's own atoms have taken moments in the hybrid, which the runs without spin lack. That can make it far too stable, so these levels and energies can't be trusted. This method has missed carriers that trap themselves on low-spin Co in its oxides, so it may miss one on Fe here, and a level near a band edge may in truth be deeper.", "These further numbers aren't settled. By HSE06's own states, at +3, +2, +1, 0 and −2, (+3/+2) lies 2.16 eV inside the conduction band.", "The study in r²SCAN has these doubts, which the hybrid hasn't tested. Two or more of the vacancy's holes can bond the anions around it in many ways, and the search began from few of those. In our tests on cations' vacancies a wider one lowered some states by over 1 eV, and changed the stable charges of 25 of 38, mostly by adding a positive one low in the gap. So at the charges that hold that many holes the energy may be too high, and a stable charge or a level may be missing or wrong.", "The remaining notes are on the crystal's structure and ground state.", "The crystal lies 37 meV per atom above another structure of this formula, one from our own calculations in space group P2_1/c too but with its atoms arranged differently.", "At its size, the gap in r²SCAN is typically 20 to 40% too narrow, by our tests, and can be under half the real one."]}, "run_times": {"this_property": ["Our DFT code, r²SCAN single point (12 atoms, 72 k-points): 7 s on 4 vCPUs (AMD EPYC).", "Our DFT code, HSE06 single point with band energies (12 atoms, 96 k-points, bands at 4 k-points): 2.2 min on 16 vCPUs (AMD EPYC).", "Our DFT code, r²SCAN single point with band energies (12 atoms, 144 k-points, bands at 4 k-points): 12 s on 4 vCPUs (AMD EPYC).", "Our DFT code, r²SCAN DFPT Γ-point phonons, permittivity and Born charges with their ground state (12 atoms, 150 k-points, further k-points of its own for the field's response): 37 s on 16 vCPUs (AMD EPYC).", "pydefect, finite-size charge corrections, 27 runs: 2 to 3 s each on 4 vCPUs (AMD EPYC), summing to 56 s.", "Its runs, timed or not, include those on the perfect crystal, and the semilocal search for the defect's structures."]}}